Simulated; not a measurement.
{"formula": "Ag3AsSe4", "space_group": "Pmn2_1", "property": "point defect", "of": {"defect": "Se vacancy", "site": ["Se", "4b", 0.2354, 0.6292, 0.4978]}, "method": {"name": "HSE06 supercell at one k-point, with the atoms held where r²SCAN+rVV10 left them after a search in PBEsol, and corrected for its size", "program": "VASP 6.6.1, with our DFT code for the band gap and the permittivities, and pydefect 0.10.1 for the correction", "known_error": "Seven anion vacancies' levels were 0.5 eV from measured ones on average."}, "notes": ["VASP then ran HSE06 on one of the defect's structures and on the perfect cell, with the atoms held. Those are the states that were stable in r²SCAN or might become so, and the hybrid hasn't tested any other charge. The valence-band top is the perfect cell's highest level, moved by r²SCAN's step from its k-point to the true top, and the gap of 0.9 eV is HSE06's by our DFT code.", "Only the nearest neighbours are listed, so longer bonds may be left out.", "The remaining notes are on the crystal's structure and ground state.", "r²SCAN+rVV10 puts Cu's and Ag's filled d levels too high, so such a compound's gap is typically 0.6 to 1.1 eV too narrow, and can close."], "caution": "Some of these results are doubtful; see the notes after them.", "structure": {"cell": {"a": 7.97, "b": 7.409, "c": 6.664}, "sites": [["Ag", "2a", 0, 0.1627, 0], ["Ag", "4b", 0.2001, 0.2792, 0.3701], ["As", "2a", 0, 0.7996, 0.3993], ["Se", "2a", 0, 0.0755, 0.5756], ["Se", "2a", 0, 0.8132, 0.0466], ["Se", "4b", 0.2354, 0.6292, 0.4978]], "relaxed_in": "r²SCAN+rVV10", "starting_structure": "a guess, made by putting other elements into another crystal's structure, and relaxing or resizing it with learned potentials"}, "values": {"host_band_gap_eV": 0.92, "stable_charges": [0], "further_charges_may_be_stable": true, "transition_levels": []}, "ground_state": {"method": "r²SCAN+rVV10", "program": "our DFT code", "energy_above_hull_meV_per_atom": 39, "magnetic_order": "none"}, "notes_on_the_results": {"notes": ["From another starting structure this defect rearranged the whole cell, so a lower form exists, its energies are upper limits, and its levels may be wrong.", "Charges from +2 to 0 were calculated, in a supercell of 48 atoms whose images lie 10.0 Å apart. There, at one mean-value k-point, away from Γ, VASP relaxed seven defect structures with PBEsol, and then, with r²SCAN+rVV10, the best at each charge that the defect held. A relaxation stops, often at its first step in the second functional, once it is predicted to gain under 4 meV more in the first or 8 meV in the second, and that gain is counted. One that runs out of steps may have up to 50 meV left. The size correction (after Kumagai and Oba) uses a static permittivity of 11.7 to 12.9 by axis, from our DFT code's perturbation theory with r²SCAN. That functional gives this crystal a direct gap of only 0.43 eV, so the permittivity is a rough one, from a coarse k-mesh that avoids the points of high symmetry. Of two sites it is on the one that is lowest at a charge of +2, by 0.18 eV in PBEsol. Its other charges were started only there, and on another site its levels may differ.", "The defect is neutral at every Fermi level, with no level found in the gap. No positive state was found to be stable in the gap. No negative state was found to be stable in the gap.", "Counting from the valence-band top, the study from r²SCAN+rVV10's energies, in the same gap, has no level in the gap.", "At a charge of 0, one Ag atom nearby moves 1.3 Å away from the site, and then has 3 Se at 2.52 to 2.65 Å and 1 Ag at 3.05 Å, while one other Ag atom moves 1.2 Å away from the site.", "It didn't settle on every site, so a lower one may have been missed. No run was made at a negative charge, since the search stops where PBEsol shows no level of the defect's own for more electrons, so such a state isn't ruled out.", "The remaining notes are on the crystal's structure and ground state.", "An estimate puts this formula's other structure higher. It rests on a stored DFT result in our DFT code's r²SCAN, shifted by a fit to the scale of our DFT code's r²SCAN+rVV10. Only the shift depends on a structure that a learned potential relaxed."]}, "run_times": {"this_property": ["Our DFT code, r²SCAN single point, 2 runs (16 atoms): 28 s (36 k-points) and 65 s (120 k-points) on 4 vCPUs (AMD EPYC).", "Our DFT code, r²SCAN single point with band energies (16 atoms, 72 k-points, bands at 94 k-points): 37 s on 16 vCPUs (AMD EPYC).", "Our DFT code, r²SCAN single point with band energies (16 atoms, 72 k-points, bands at 11 k-points): 51 s on 4 vCPUs (AMD EPYC).", "Our DFT code, HSE06 single point with band energies (16 atoms, 54 k-points, bands at 2 k-points): 5.8 min on 16 vCPUs (AMD EPYC).", "Our DFT code, HSE06 single point (16 atoms, 54 k-points): 5.5 min on 16 vCPUs (AMD EPYC).", "Our DFT code, r²SCAN single point with band energies (16 atoms, 54 k-points, bands at 4 k-points): 28 s on 4 vCPUs (AMD EPYC).", "Our DFT code, r²SCAN DFPT permittivity and Born charges with their ground state (16 atoms, 36 k-points): 11 min on 16 vCPUs (AMD EPYC).", "Our DFT code, r²SCAN DFPT Γ-point phonons with their ground state (16 atoms, 36 k-points): 92 min on 16 vCPUs (AMD EPYC).", "pydefect, finite-size charge corrections, 5 runs: 2 to 3 s each on 4 vCPUs (AMD EPYC), summing to 13 s.", "Its runs, timed or not, include those on the perfect crystal, and the semilocal search for the defect's structures."]}}